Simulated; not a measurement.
{"formula": "Cs2B12Cl12", "space_group": "Fm-3", "property": "spin–orbit splittings at the band edges", "method": {"name": "r²SCAN with spin–orbit coupling", "program": "dft", "known_error": "In our tests on 11 semiconductors with no atom heavier than tellurium, r²SCAN's split-off energies were typically 5% under the measured ones (in Carrier and Wei, arXiv:cond-mat/0403409), while its gaps are usually too narrow, and its spin splittings have had only one test against measurement (Sakano et al., arXiv:1205.3005)."}, "notes": ["The bands, and so the gap, were made self-consistent with spin–orbit coupling, with no atom moved.", "The crystal has an inversion, which with time reversal keeps every level twofold, so no band's spins are split.", "The remaining notes are on the crystal's structure and ground state.", "The gap in r²SCAN+rVV10 is typically 20 to 30% too narrow, by our tests."], "structure": {"cell": {"a": 13.581}, "sites": [["Cs", "8c", 0.25, 0.25, 0.25], ["B", "48h", 0, 0.0653, 0.1062], ["Cl", "48h", 0, 0.1326, 0.2196]], "relaxed_in": "r²SCAN+rVV10", "starting_structure": "a guess, made by putting other elements into another crystal's structure, and relaxing or resizing it with learned potentials"}, "values": {"r²SCAN_gap_without_the_coupling_eV": 4.02, "r²SCAN_gap_with_the_coupling_eV": 4.02, "valence_top_at": "Γ", "conduction_bottom_at": "Γ", "valence_spin_splitting_meV": 0, "valence_spin_splitting_coefficient_α_eV_Å": 0, "conduction_spin_splitting_meV": 0, "conduction_spin_splitting_coefficient_α_eV_Å": 0}, "ground_state": {"method": "r²SCAN+rVV10", "program": "dft", "energy_above_hull_meV_per_atom": 0, "magnetic_order": "none"}, "notes_on_the_results": {"notes": ["Without the coupling, neither edge is a threefold level that lies clear of the other bands, so no split-off energy is given."]}, "run_times": {"this_property": ["r²SCAN single point, 2 runs (26 atoms): 13 s (16 k-points) and 22 s (4×4×4 k-mesh) on 4 vCPUs (Intel Xeon).", "r²SCAN single point with band energies, 2 runs (26 atoms, 16 k-points): 6 s (bands at 20 k-points) and 7 s (bands at 13 k-points) on 16 vCPUs (Intel Xeon).", "r²SCAN+SOC single point with band energies (26 atoms, 16 k-points, with a search for the band edges over many further k-points): 24 s on 16 vCPUs (Intel Xeon).", "Together these used 12 vCPU-minutes."]}}